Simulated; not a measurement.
{"formula": "C18H18CoN4O6", "space_group": "P-1", "property": "electronic permittivity and Born charges", "method": {"name": "HSE06 perturbation theory, with the ions held, on the structure from r²SCAN+rVV10, in its magnetic order", "program": "dft", "known_error": "In our tests of HSE06 on 15 magnetic insulators, beside four in which it gave no value or didn't finish, the electronic permittivity was typically 6% from the measured one, and no crystal's mean error was much over 10%, except in two compounds of Eu, whose values were 20 and 51% too high, but no tested crystal was molecular or hydrogen-bonded or was made of layers or chains."}, "notes": ["The indices and the reflectance, at normal incidence, hold well below the gap and above the vibrations, and the polarisability is by Clausius and Mossotti's relation. A single permittivity is a mean over directions, and the single index and the reflectance follow from the mean electronic permittivity. The principal indices are listed lowest first, and the birefringence is their spread.", "Tensors have x along a and y in the plane of a and b, and a Born tensor is that of the atom at its site's listed position, with a row for each direction of the field. An element's sites are numbered in the structure's order.", "The structure's stability wasn't tested in HSE06.", "The remaining notes are on the crystal's structure and ground state.", "Without a U, the gap in r²SCAN+rVV10 of a compound with moments on an open d shell can be several times too narrow.", "r²SCAN+rVV10 can choose the wrong magnetic order, or give one to a crystal that really has none."], "caution": "Some of these results are doubtful; see the notes after them.", "values": {"electronic_permittivity": 2.8, "refractive_index": 1.67, "principal_refractive_indices": [1.532, 1.688, 1.793], "birefringence": 0.262, "reflectance_below_the_gap": 0.064, "electronic_polarisability_Å3_per_formula_unit": 39.2, "electronic_permittivity_tensor": [[2.41, -0.1, -0.15], [-0.1, 3.2, -0.04], [-0.15, -0.04, 2.8]], "born_charges_e": [{"site": "N1", "mean": -0.79, "tensor": [[-0.47, 0.09, 0], [0.05, -0.82, 0.13], [0.12, -0.12, -1.09]]}, {"site": "N2", "mean": -0.76, "tensor": [[-0.38, 0.09, 0.21], [0.15, -0.61, -0.19], [0.11, 0.16, -1.28]]}, {"site": "H1", "mean": 0.12, "tensor": [[0.23, -0.01, 0.06], [0.03, 0.14, 0], [0.03, 0.02, 0]]}, {"site": "H2", "mean": 0.16, "tensor": [[0.23, 0.01, -0.03], [0.01, 0.1, -0.01], [-0.03, 0, 0.15]]}, {"site": "H3", "mean": 0.17, "tensor": [[0.2, 0.01, 0.01], [0.01, 0.2, -0.03], [0, -0.03, 0.13]]}, {"site": "H4", "mean": 0.66, "tensor": [[0.36, 0.15, -0.03], [0.18, 1.18, -0.12], [-0.04, -0.02, 0.43]]}, {"site": "H5", "mean": 0.6, "tensor": [[0.5, 0.04, -0.31], [-0.03, 0.2, 0.29], [-0.22, 0.13, 1.12]]}, {"site": "H6", "mean": 0.58, "tensor": [[0.78, -0.23, 0.19], [-0.26, 0.47, -0.13], [-0.01, -0.09, 0.48]]}, {"site": "H7", "mean": 0.05, "tensor": [[0.17, 0.05, -0.03], [0.06, -0.07, 0.12], [-0.01, 0.11, 0.06]]}, {"site": "H8", "mean": 0.12, "tensor": [[0.22, 0.02, 0.02], [0, 0.12, -0.03], [0, -0.04, 0.04]]}, {"site": "H9", "mean": 0.13, "tensor": [[0.17, 0, 0], [-0.03, 0.06, -0.04], [0.01, -0.03, 0.14]]}, {"site": "Co", "mean": 2.22, "tensor": [[2.32, 0.5, 0.16], [0.41, 2.19, -0.42], [-0.12, -0.48, 2.17]]}, {"site": "C1", "mean": -0.05, "tensor": [[-0.24, -0.07, -0.01], [-0.1, 0.06, 0], [-0.03, 0.03, 0.03]]}, {"site": "C2", "mean": 0.16, "tensor": [[0.04, -0.14, 0.12], [-0.1, 0.54, -0.32], [0.04, -0.1, -0.1]]}, {"site": "C3", "mean": 0.52, "tensor": [[0.17, 0.1, -0.12], [0.03, 0.05, -0.02], [-0.11, -0.03, 1.33]]}, {"site": "C4", "mean": -0.15, "tensor": [[-0.25, -0.04, -0.04], [-0.02, -0.21, 0.2], [0.01, 0.01, 0.01]]}, {"site": "C5", "mean": 0.14, "tensor": [[0.13, -0.16, -0.09], [-0.16, 0.45, 0.47], [-0.02, 0.16, -0.17]]}, {"site": "C6", "mean": -0.1, "tensor": [[-0.21, -0.03, -0.01], [-0.04, -0.07, -0.25], [-0.02, -0.09, -0.02]]}, {"site": "C7", "mean": 0.0, "tensor": [[-0.15, -0.03, 0], [-0.06, 0.1, -0.01], [0.05, -0.06, 0.06]]}, {"site": "C8", "mean": 1.92, "tensor": [[2.08, 0.47, -1.07], [0.18, 2.46, 0.32], [-1.02, 0.25, 1.24]]}, {"site": "C9", "mean": -0.25, "tensor": [[-0.08, -0.22, -0.05], [-0.11, -0.63, 0.01], [-0.08, -0.01, -0.05]]}, {"site": "O1", "mean": -1.18, "tensor": [[-1.25, 0.23, 0], [0.06, -1.34, 0.2], [0.2, 0.07, -0.94]]}, {"site": "O2", "mean": -1.54, "tensor": [[-1.8, -0.9, 0.5], [-0.52, -1.71, 0.11], [0.5, 0.34, -1.11]]}, {"site": "O3", "mean": -1.63, "tensor": [[-1.6, 0.34, 0.62], [0.44, -1.77, -0.48], [0.58, -0.42, -1.52]]}]}, "structure": {"cell": {"a": 6.924, "b": 8.491, "c": 8.762, "alpha": 100.28, "beta": 114.08, "gamma": 102.63}, "sites": [["N", "2i", 0.1316, 0.9855, 0.2565], ["N", "2i", 0.2677, 0.0646, 0.5462], ["H", "2i", 0.073, 0.6468, 0.0837], ["H", "2i", 0.1727, 0.4465, 0.2542], ["H", "2i", 0.1775, 0.2336, 0.3963], ["H", "2i", 0.2839, 0.9818, 0.9103], ["H", "2i", 0.3189, 0.1364, 0.6712], ["H", "2i", 0.3195, 0.8428, 1.0048], ["H", "2i", 0.3297, 0.5375, 0.5772], ["H", "2i", 0.3889, 0.8287, 0.7381], ["H", "2i", 0.405, 0.5452, 0.1263], ["Co", "1a", 0, 0, 0], ["C", "2i", 0.1399, 0.6853, 0.2249], ["C", "2i", 0.1712, 0.8492, 0.3156], ["C", "2i", 0.1908, 0.1096, 0.3979], ["C", "2i", 0.1959, 0.5747, 0.3218], ["C", "2i", 0.2579, 0.8981, 0.4992], ["C", "2i", 0.2842, 0.6261, 0.5049], ["C", "2i", 0.3176, 0.7888, 0.597], ["C", "2i", 0.3515, 0.2809, 1.0027], ["C", "2i", 0.4417, 0.4658, 0.0373], ["O", "2i", 0.2035, 0.8824, 0.9305], ["O", "2i", 0.233, 0.2349, 0.0743], ["O", "2i", 0.3966, 0.1801, 0.9057]], "relaxed_in": "r²SCAN+rVV10", "starting_structure": "a measured one from the Crystallography Open Database"}, "ground_state": {"method": "r²SCAN+rVV10", "program": "dft", "energy_above_hull_meV_per_atom": 161, "magnetic_order": "ferromagnetic", "kind_of_order_is_decided_in_this_method": false}, "notes_on_the_results": {"notes": ["Where the gap without exact exchange is narrow or closed, as it is here, HSE06's electronic permittivity can be far off.", "The remaining notes are on the crystal's structure and ground state.", "The magnetic order is undecided, since the lowest states are too close to rank with confidence."]}, "run_times": {"this_property": ["HSE06 single point (47 atoms, 24 k-points, spin-polarised): 4.1 min on 16 vCPUs (Intel Xeon).", "HSE06 DFPT permittivity and Born charges with their ground state (47 atoms, 24 k-points, further k-points of its own for the field's response, spin-polarised): 16 min on 32 vCPUs (Intel Xeon).", "Together these used 9.7 vCPU-hours."]}}